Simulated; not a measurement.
{"fragment": "SiH2Cl", "formula": "SiH2Cl", "face": "C49-TiSi₂(021)", "about": "Part of a network of reactions for the thermal atomic layer deposition of TiSi2 on itself. The slab was cut from the crystal at rev-vdW-DF2's lattice (a = 3.537, b = 13.585, c = 3.572 Å), and is 8.6 Å thick, with its lowest 56% of atoms held and Si outermost. In rev-vdW-DF2 it had the lowest surface energy, by only 0.1%, of 34 endings of 9 low-index faces that aren't polar, each in its smallest cell, at chemical potentials midway between those of the film's equilibria with its two neighbouring solids. In rev-vdW-DF2's tests of this slab with Cl, CO and an adatom, a finer k-mesh than the energies' moved an energy of adsorption by up to 0.010 eV (0.7%), a wider cell (where the site was the same) by 0.01 eV (0.8%), and more held layers by 0.04 eV (3.3%), where the percentages are of those energies' mean size. By rev-vdW-DF2's static energies this ending would take up more Si even at the film's Si-poor limit, so a lone fragment here binds to a face that would probably be partly covered. The solid TiSi2 of a cycle's reactions is the usual form, against which this one's static energy is -0.015 eV an atom in rev-vdW-DF2. The film is taken to be this form of the crystal, though it may grow in another, or be amorphous.", "method": "Plane-wave PAW DFT. rev-vdW-DF2 made the structures and vibrations, from starts that learned potentials proposed, and r²SCAN+rVV10, optB88-vdW and RPBE are single points on those structures. optB88-vdW is close kin to rev-vdW-DF2, so their agreement shows little, and RPBE has no dispersion, so it binds large fragments too weakly. A star marks what is adsorbed. Each fragment is alone in its cell on a clean face, where a film that grows is crowded and rough. Energies are electronic, with no zero-point energy unless they say so. The slab is Ti30Si60, with its lowest 50 atoms held, in a cell of 1.36 nm² by 25 Å, with a dipole correction. Its k-mesh is 2×2 shifted for structures and 3×3 for energies, which are extrapolated from a Gaussian smearing of 0.2 eV. Each energy had a search for lower electronic states. rev-vdW-DF2's also tested for a magnet, and the other methods have spin only where it found one. Free molecules and solids were relaxed in rev-vdW-DF2 too, in cells and meshes of their own, and each method has one cutoff for them and the slab. Atoms count as bonded within 1.22 times the sum of their covalent radii plus 0.1 Å, and hollows of different stacking aren't told apart. Wavenumbers are with the slab held still, so by the reduced mass the stretch of a bond to one of its atoms is too low, by up to about half where that atom is much the lighter.", "search": "The learned potential PET-MAD relaxed 40 starts, which were made by docking it at random sites. It then tried 16 changes to the lowest. Another learned potential relaxed 96 more starts. DFT relaxed 5 of the proposed structures.", "known_errors": ["Against 9 binding energies of H, O and small molecules on Ru, Rh and Ir, derived from measurements, the mean absolute error was 0.33 eV (29% of the mean size) in rev-vdW-DF2, 0.49 (43%) in r²SCAN+rVV10, 0.33 (29%) in optB88-vdW and 0.29 (25%) in RPBE. In rev-vdW-DF2, all of them were too strong. RPBE's error is mostly that of NH₃ and two alkanes, which it binds too weakly or not at all. In rev-vdW-DF2, 7 differences between them of over 0.2 eV (0.61 on average) were 25% off, and 100% had the right sign. So rev-vdW-DF2 missed our pass mark (0.2 eV and 25%, with differences under 50% off and 85% right in sign). Trends between faces are barely tested. No measured case had a halogen, a precursor or a large ligand, or was on Mo or a compound.", "A random 75 early fragments were searched again, about three times as hard and from another seed. In rev-vdW-DF2 that found a state over 0.1 eV lower (3% of a mean formation energy) in 6 of them, by at most 0.8 eV. The larger ones among them had had about 50 to 65 starts on PET-MAD, where later ones have 112."], "first_starts_that_became_something_else_on_PET-MAD": {"SiH2* + Cl*": 5, "SiHCl* + H*": 1}, "formation_energy_eV": {"reaction": "SiH4(g) + HCl(g) → SiH2Cl* + 1.5 H2(g)", "rev-vdW-DF2": -1.74, "r²SCAN+rVV10": -1.84, "optB88-vdW": -1.73, "RPBE": -1.04, "range": "0.80 eV, 50% of their mean size (0.11 eV without RPBE)", "signs": "agree"}, "in_rev-vdW-DF2": {"bonded": "Si to 1 Si and 1 Ti; H to 1 Ti", "bonds_to_the_slab_Å": {"Si1–Si(s)": [2.3], "Si1–Ti(s)": [2.88], "H2–Ti(s)": [1.97]}, "own_bonds_Å": {"Si1–H2": 1.56, "Si1–H3": 1.49, "Si1–Cl4": 2.07}, "bader_charge_e": -0.25, "bader_charges_e": {"Si1": 1.78, "H2": -0.67, "H3": -0.62, "Cl4": -0.75}, "work_function_eV": {"clean": 4.95, "with_it": 4.91}, "d_band_centre_of_the_bonded_atoms_when_clean_eV": 1.01, "largest_move_of_a_slab_atom_Å": 0.26, "wavenumbers_cm-1": "43 61 119 181 298 445 518 668 740 1135 1730 2173", "poses_and_their_eV_above_it_on_the_structures_mesh": [["Si to 1 Si and 1 Ti; H to 1 Ti", 0.0], ["Si to 1 Si", 0.22], ["Si to 1 Si", 0.27], ["Si to 2 Si and 2 Ti; H to 1 Ti; Cl to 1 Ti", 0.52]], "structure_Å": "Si1 0.00 0.00 1.48; H2 1.05 1.04 0.99; H3 -0.97 0.80 2.27; Cl4 1.10 -1.17 2.79; Ti(s) 1.06 1.05 -0.98; Si(s) -0.80 -1.08 -0.39"}, "run_times": ["a search for a fragment's poses with the learned potential PET-MAD (94 atoms): 335 s on 16 vCPUs (Intel Xeon).", "relaxations with a learned potential, and not DFT (94 atoms): 9 s on one shared H100.", "rev-vdW-DF2 relaxation of a slab, 6 runs (90 to 94 atoms): 52 to 355 s each on 16 vCPUs (AMD EPYC, Intel Xeon).", "rev-vdW-DF2 single point on a slab, with a search for lower electronic states, 3 runs (90 to 94 atoms): 31 to 283 s each on 16 vCPUs (AMD EPYC, Intel Xeon).", "r²SCAN+rVV10 single point on a slab, with a search for lower electronic states, 2 runs (90 to 94 atoms): 119 to 761 s each on 16 vCPUs (AMD EPYC, Intel Xeon).", "optB88-vdW single point on a slab, with a search for lower electronic states, 2 runs (90 to 94 atoms): 33 to 59 s each on 16 vCPUs (AMD EPYC, Intel Xeon).", "RPBE single point on a slab, with a search for lower electronic states, 2 runs (90 to 94 atoms): 29 to 44 s each on 16 vCPUs (AMD EPYC).", "rev-vdW-DF2 force constants of an adsorbate by finite differences in the DFT code (94 atoms): 429 s on 16 vCPUs (AMD EPYC)."]}